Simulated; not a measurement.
{"formula": "SrCu2S2", "space_group": "Pnma", "property": "elastic stiffness", "method": {"name": "r²SCAN, from the stresses under strains of about 1% with the atoms relaxed, at 0 K", "program": "our DFT code", "known_error": "In our tests of r²SCAN on semiconductors and insulators without moments, the bulk modulus was typically 6% from the measured one (167 crystals), and the shear modulus 4%, mostly too high (57)."}, "notes": ["The constants are the independent ones, in Voigt's notation, with x along a and y in the plane of a and b.", "The first three moduli are a polycrystal's, as Hill's means of Reuss's and Voigt's bounds, and they give the sound speeds and the Debye temperature. The hydrostatic bulk modulus is a single crystal's, in the limit of zero pressure. The minimum conductivity is Cahill's estimate of what vibrations alone would carry in the same solid fully disordered, at high temperature, and isn't the crystal's.", "An elastically stable crystal can still have unstable vibrations.", "The remaining notes are on the crystal's structure and ground state.", "r²SCAN puts Cu's and Ag's filled d levels too high, so such a compound's gap is typically 0.6 to 1.1 eV too narrow, and can close."], "structure": {"cell": {"a": 9.212, "b": 3.893, "c": 10.034}, "sites": [["Sr", "4c", 0.249, 0.25, 0.1843], ["Cu", "4c", 0.0536, 0.25, 0.9005], ["Cu", "4c", 0.0757, 0.25, 0.4557], ["S", "4c", 0.3298, 0.25, 0.4692], ["S", "4c", 0.4812, 0.25, 0.8228]], "relaxed_in": "r²SCAN", "starting_structure": "a calculated one from the Open Quantum Materials Database"}, "values": {"bulk_modulus_GPa": 79.5, "shear_modulus_GPa": 36.6, "young_modulus_GPa": 95.2, "poisson_ratio": 0.3, "elastically_stable": true, "elastic_constants_GPa": {"C11": 115, "C12": 50.0, "C13": 62.0, "C22": 140, "C23": 45.4, "C33": 149, "C44": 28.8, "C55": 39.3, "C66": 36.0}, "density_g_per_cm3": 5.15, "hydrostatic_bulk_modulus_GPa": 79.1, "bulk_modulus_bounds_GPa": [79.1, 79.8], "shear_modulus_bounds_GPa": [35.9, 37.2], "universal_anisotropy_index": 0.19, "bulk_over_shear_modulus": 2.17, "young_moduli_along_x_y_z_GPa": [81.3, 116, 112], "linear_compressibilities_along_x_y_z_per_TPa": [5.07, 4.25, 3.31], "longitudinal_sound_speed_km_per_s": 4.99, "transverse_sound_speed_km_per_s": 2.67, "mean_sound_speed_km_per_s": 2.98, "debye_temperature_K": 338, "minimum_lattice_thermal_conductivity_W_per_m_K": 0.84}, "ground_state": {"method": "r²SCAN", "program": "our DFT code", "energy_above_hull_meV_per_atom": 12, "magnetic_order": "none"}, "notes_on_the_results": {"notes": ["The remaining notes are on the crystal's structure and ground state.", "An estimate puts this formula's other structure higher. It rests on a stored DFT result in VASP's r²SCAN+rVV10, shifted by a fit to the scale of our DFT code's r²SCAN. Only the shift depends on a structure that a learned potential relaxed."]}, "run_times": {"this_property": ["Our DFT code, r²SCAN relaxation in a fixed cell for the elastic constants, 7 runs (20 atoms, 72 k-points): from 10 s (2 steps) to 65 s (4 steps) on 16 vCPUs, summing to 3.0 min."]}}